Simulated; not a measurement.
{"formula": "Ti6VBi2", "space_group": "P-62m", "property": "a calculation that gave no result", "of": {"calculation": "the spins' linear response", "settings": {"transition": "Néel", "functional": "r2SCAN"}}, "method": {"name": "the spins' linear response, for the crystal as relaxed in r²SCAN", "program": "dft"}, "caution": "The crystal's structure or ground state is in some doubt; see the notes after the results.", "structure": {"cell": {"a": 7.461, "c": 3.526}, "sites": [["Ti", "3f", 0.3721, 0, 0], ["Ti", "3g", 0.7611, 0, 0.5], ["V", "1a", 0, 0, 0], ["Bi", "2d", "1/3", "2/3", 0.5]], "relaxed_in": "r²SCAN", "starting_structure": "a calculated one from the Open Quantum Materials Database"}, "ground_state": {"method": "r²SCAN", "program": "dft", "energy_above_hull_meV_per_atom": 54, "magnetic_order": "antiferromagnetic"}, "notes_on_the_results": {"notes": ["The calculation in r²SCAN gave no ordering temperature. The response couldn't be completed, as happens where a moment dies on the finer mesh or the state is unstable, so there are no values.", "The remaining notes are on the crystal's structure and ground state.", "DFT often gives a metal weak moments that the real one lacks, so this one's may not be real."]}, "run_times": {"this_calculation": ["r²SCAN single point (18 atoms, 4×4×4 k-mesh, spin-polarised, light settings): 27 s on 4 vCPUs (AMD EPYC).", "r²SCAN single point with exchange couplings, stopped by an error (18 atoms, 7×7×7 k-mesh, spin-polarised): 26 min on 16 vCPUs (AMD EPYC).", "Together these used 6.9 vCPU-hours."]}}